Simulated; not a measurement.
{"formula": "MgMoO4", "space_group": "P2/c", "property": "Seebeck coefficient against doping and temperature", "of": {"carriers": "electrons"}, "method": {"name": "Boltzmann equation at a constant relaxation time, on HSE06's bands with spin–orbit coupling, as our own script fitted them to its levels and r²SCAN's", "program": "The DFT code and BoltzTraP2 26.3.1"}, "notes": ["BoltzTraP2 interpolated the bands from 358 k-points that symmetry leaves distinct, and misses further points near the edges by about 1 meV.", "Each mass is that of one parabolic band with as many electrons and the same conductivity or Seebeck coefficient.", "The values without an axis are for grains of all orientations side by side. In so low a symmetry the axes are the conductivity's principal ones, which are found anew at each doping and temperature.", "While one sign of carrier conducts, the coefficient depends on how the relaxation time changes with energy, and not on its length. The second set of values has scattering in proportion to the density of states, which in doped crystals missed measurements by more, nearly always falling short, and sometimes had the wrong sign.", "Doping only moves the Fermi level in the static crystal's bands, which is crude at 10²¹ per cm³. Phonon drag and polarons are left out, and whether the crystal can be so doped or so heated isn't calculated.", "The remaining notes are on the crystal's structure and ground state.", "The gap in r²SCAN is typically 20 to 30% too narrow, by our tests."], "caution": "Some of these results are doubtful; see the notes after them.", "structure": {"cell": {"a": 4.691, "b": 5.701, "c": 4.884, "beta": 89.98}, "sites": [["Mg", "2e", 0, 0.177, 0.25], ["Mo", "2f", 0.5, 0.6895, 0.25], ["O", "4g", 0.2438, 0.1217, 0.5975], ["O", "4g", 0.2836, 0.3931, 0.0591]], "relaxed_in": "r²SCAN", "starting_structure": "a calculated one from the Materials Cloud three-dimensional crystals database, as copied in the data set Massive Atomic Diversity"}, "values": {"net_doping_per_cm3": [1e+18, 1e+19, 1e+20, 1e+21], "seebeck_coefficient_microvolt_per_K": {"300 K": [-580, -383, -197, -71], "600 K": [-688, -490, -296, -133], "900 K": [-753, -554, -358, -178]}, "seebeck_coefficient_with_scattering_by_density_of_states_microvolt_per_K": {"300 K": [-514, -318, -137, -15], "600 K": [-610, -412, -219, -56], "900 K": [-671, -473, -277, -99]}, "seebeck_coefficient_by_axis_microvolt_per_K": {"best conducting": {"300 K": [-585, -388, -202, -75], "600 K": [-690, -492, -298, -128], "900 K": [-744, -546, -349, -163]}, "second": {"300 K": [-579, -382, -197, -78], "600 K": [-698, -501, -308, -153], "900 K": [-775, -577, -381, -204]}, "third": {"300 K": [-568, -371, -184, -39], "600 K": [-653, -455, -260, -82], "900 K": [-709, -511, -314, -133]}}, "conductivity_over_relaxation_time_1e18_per_ohm_m_s": {"300 K": [0.014, 0.14, 1.4, 11], "600 K": [0.011, 0.11, 1.1, 9.2], "900 K": [0.0091, 0.091, 0.89, 7.8]}, "conductivity_over_relaxation_time_by_axis_1e18_per_ohm_m_s": {"best conducting": {"300 K": [0.019, 0.19, 1.9, 16], "600 K": [0.016, 0.16, 1.6, 13], "900 K": [0.013, 0.13, 1.2, 11]}, "second": {"300 K": [0.016, 0.16, 1.5, 12], "600 K": [0.013, 0.13, 1.3, 11], "900 K": [0.011, 0.11, 1.1, 10]}, "third": {"300 K": [0.0075, 0.074, 0.7, 4.2], "600 K": [0.0051, 0.051, 0.48, 3.1], "900 K": [0.0033, 0.033, 0.32, 2.3]}}, "fermi_level_above_the_conduction_band_bottom_eV": {"300 K": [-0.11, -0.05, 0.02, 0.15], "600 K": [-0.28, -0.16, -0.04, 0.12], "900 K": [-0.49, -0.31, -0.13, 0.08]}, "conductivity_mass_in_electron_masses": {"300 K": [2.0, 2.0, 2.1, 2.7], "600 K": [2.5, 2.5, 2.5, 3.1], "900 K": [3.1, 3.1, 3.2, 3.6]}, "seebeck_mass_in_electron_masses": {"300 K": [2.0, 2.0, 2.0, 2.5], "600 K": [2.3, 2.3, 2.3, 2.6], "900 K": [2.5, 2.5, 2.5, 2.6]}, "highest_power_factor_over_relaxation_time_1e10_W_per_m_K2_s": {"300 K": 5.9, "600 K": 16, "900 K": 25}, "doping_at_that_power_factor_per_cm3": {"300 K": 3e+20, "600 K": 9e+20, "900 K": 1e+21}, "seebeck_coefficient_at_that_power_factor_microvolt_per_K": {"300 K": -126, "600 K": -142, "900 K": -178}, "gap_of_these_bands_eV": 3.95}, "ground_state": {"method": "r²SCAN", "program": "dft", "energy_above_hull_meV_per_atom": 6, "magnetic_order": "none"}, "notes_on_the_results": {"notes": ["The bands are r²SCAN's, corrected by a fit to HSE06's own levels at 46 k-points. Near the edges the fit misses a point that is left out of it by about 8 meV, on average.", "The bands have a gap of 3.95 eV, against a gap of 2.91 eV in r²SCAN with spin–orbit coupling.", "Within 0.3 eV of their bottom, the conduction bands have minima at the zone-boundary point k = (0, 0.5, 0) (one valley). Here k is in the reciprocal axes of the conventional cell. Valleys with a barrier of under 15 meV between them count as one.", "The highest power factor is sought among the dopings of 10¹⁷ to 10²¹ per cm³ that give the coefficient the carriers' own sign, and leave the Fermi level within 0.5 eV of the gap. At 900 K it is still rising at one of those limits.", "The remaining notes are on the crystal's structure and ground state.", "The crystal lies 6 meV per atom above another structure of this formula, a measured one (COD 2300504) in space group C2/m."], "on_the_method": {"known_error": "In our only tests with gaps over 1 eV in r²SCAN, on three oxides and TiCoSb, whose gaps reach 2.2 eV, it fell short of all 14 measured coefficients, typically by a third."}}, "run_times": {"this_property": ["r²SCAN+SOC single point with band energies, 7 runs (12 atoms, 72 k-points): from 6 s (bands at 14 k-points) to 18 s (bands at 134 k-points) on 16 vCPUs (AMD EPYC), summing to 77 s.", "Gaussian-process model of a hybrid's correction to the bands, 3 runs: 1 to 2 s each on 4 vCPUs (AMD EPYC), summing to 5 s.", "HSE06+SOC single point with band energies, 2 runs (12 atoms, 36 k-points, light settings): 49 s (bands at 14 k-points) and 54 s (bands at 18 k-points) on 16 vCPUs (AMD EPYC).", "BoltzTraP2, band interpolation and Boltzmann transport (12 atoms, 14 bands, 358 irreducible k-points): 7 s on 4 vCPUs (AMD EPYC).", "BoltzTraP2, band interpolation and search for valleys (12 atoms, 14 bands, 358 irreducible k-points): 3 s on 4 vCPUs (AMD EPYC).", "Together these used 49 vCPU-minutes."]}}